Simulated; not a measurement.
{"formula": "Hf3Zn2Ga4", "space_group": "C2/m", "property": "optical response and colour of a metal", "method": {"name": "r²SCAN", "program": "dft", "known_error": "In our tests on 21 metals, its reflectance near 633 nm missed the measured one by 4 percentage points in the median, but by 19 to 28 in copper, TiN and AuAl₂, and in an earlier test by 38 in VN."}, "notes": ["The spectrum is that of independent particles, without local fields or spin–orbit coupling. The free electrons' damping isn't calculated, but taken as 0.1 eV. The transitions between bands are smeared by 0.1 eV, and their lifetimes, which would smooth peaks and dips, are left out.", "A reflectance is a flat surface's at normal incidence, and the colour is that of its mirror reflection in daylight. They and ε are means over polarisations. The film is free-standing and has that mean ε, and the sunlight is AM1.5G. The sphere is far smaller than the wavelength, and a value for a range is a mean over photon energy. The dip is the lowest clear local minimum from 390 to 750 nm, and its place is only rough.", "The lowest plasmon is taken as the first energy at which ε₁ rises through zero with an ε₂ under 2, or under 5 if that zero is sharp. The strongest peak of energy loss can lie far higher. Over 8 eV ε₁ often grazes zero, so the plasmon can be many eV wide, and another zero could have counted. Its energy hasn't been tested against measurement."], "structure": {"cell": {"a": 9.768, "b": 4.248, "c": 8.016, "beta": 115.46}, "sites": [["Hf", "2a", 0, 0, 0], ["Hf", "4i", 0.3374, 0, 0.3296], ["Zn", "4i", 0.3826, 0, 0.7155], ["Ga", "4i", 0.0651, 0, 0.3954], ["Ga", "4i", 0.2855, 0, 0.9483]], "relaxed_in": "r²SCAN", "starting_structure": "a calculated one from the Alexandria database"}, "values": {"unscreened_plasma_energy_of_free_electrons_eV": 3.25, "least_unscreened_plasma_energy_over_polarisations_eV": 2.57, "polarisation_of_plasmon_and_onset": "in the direction in which the crystal conducts best", "lowest_plasmon_eV": 16.27, "interband_onset_eV": null, "reflectance_percent": {"450 nm": 47, "550 nm": 49, "633 nm": 51, "650 nm": 51}, "permittivity_at_633_nm": {"ε1": 5.4, "ε2": 21}, "dip_in_reflectance": {"wavelength_nm": 440, "reflectance_percent": 47}, "interband_ε2": {"0.5 eV": 71, "0.75 eV": 31, "1 eV": 23, "1.25 eV": 23, "1.5 eV": 22, "2 eV": 20, "3 eV": 17, "5 eV": 14}, "colour_CIELAB": {"L*": 76, "a*": 1, "b*": 2, "C*": 3}, "sunlight_absorbed_by_an_opaque_piece_percent": 46, "daylight_through_a_10_nm_film_percent": 24, "width_of_hyperbolic_range_eV": 0.0, "absorption_of_a_small_sphere_in_water_um2_per_um3": {"400 to 700 nm": 11, "700 to 1350 nm": 5.2}, "mean_interband_ε2_from_800_to_2500_nm": 29}, "ground_state": {"method": "r²SCAN", "program": "dft", "energy_above_hull_meV_per_atom": 48, "magnetic_order": "none"}, "notes_on_the_results": {"notes": ["The free electrons' plasma energy is 3.25 eV (4.2 at 46° from a, 2.7 along b and 2.6 at 20° from c). The plasmon is given for light polarised in the direction in which the crystal conducts best. That polarisation's ε₁ first rises through zero at 1.32 eV, but with an ε₂ of 18 that is too damped to count as a plasmon. The lowest zero that is sharp, or has little loss, is the plasmon at 16.27 eV.", "For light polarised in the direction in which the crystal conducts best, the ε₂ of the transitions between bands is already over 1 at 0.3 eV, the lowest energy that is looked at, so no onset is given. A clear window, in which it stays under 1 just above the plasmon, is looked for only where the plasmon lies under 5 eV.", "At 633 nm, by axis, ε is −0.42 + 23i at 50° from a, 8.1 + 19i along b and 8.6 + 20i at 25° from c. Depending on the polarisation, the reflectance runs from 48 to 57%, a contrast of 8 points by the unrounded values.", "The absorption of a small sphere of it in water has no strong, clear peak between 0.5 and 5 eV, but rises to 38 μm² per μm³ by 5 eV. The sphere's plasmon needs ε₁ near −3.5 and a small ε₂.", "From 0.43 eV to 1.32 eV, ε₁ is negative for one polarisation and positive for another, and that is the widest of several such stretches. But to count as hyperbolic it has to be larger in size than ε₂ in both, and no such range is 0.05 eV wide. Within that stretch it comes nearest at 1.08 eV, where ε is −15 + 16i at 50° from a and 12 + 27i along b."]}, "run_times": {"this_property": ["r²SCAN single point with independent-particle optics (9 atoms, 400 k-points, 200-point k-mesh for the optics, 139 bands, k·p interpolation between the k-points): 3.5 min on 4 vCPUs (Intel Xeon)."]}}